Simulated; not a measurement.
{"formula": "Ac2RhCl", "space_group": "R-3m", "property": "Bader charges", "method": {"name": "r²SCAN+rVV10, with Bader's analysis of the density", "program": "our DFT code", "known_error": "In our tests on over 100 crystals, our DFT code's and VASP's mean charges of an element differed by 0.01 e in the median, and by about 0.3 e at most, in perchlorates, where our DFT code's match a calculation with all the electrons."}, "notes": ["A Bader charge is not an oxidation state: in a salt it's usually smaller, and in an alloy it also counts how the atoms share the space.", "Our own script averages the atoms' charges, and gives any maximum of the density on a bond between two like atoms of a non-metal or metalloid to those atoms.", "Electrons between the atoms, as in an electride, count as an atom's unless the density has a maximum there.", "The values leave out spin–orbit coupling."], "structure": {"cell": {"a": 4.272, "c": 23.72}, "sites": [["Ac", "6c", 0, 0, 0.2649], ["Rh", "3a", 0, 0, 0], ["Cl", "3b", 0, 0, 0.5]], "relaxed_in": "r²SCAN+rVV10", "starting_structure": "a calculated one from the Alexandria database"}, "values": {"mean_charges_e": {"Ac": 1.52, "Rh": -2.11, "Cl": -0.92}, "mean_basin_volumes_Å3": {"Ac": 29.3, "Rh": 33.3, "Cl": 33.2}}, "ground_state": {"method": "r²SCAN+rVV10", "program": "our DFT code", "energy_above_hull_meV_per_atom": 0, "magnetic_order": "none"}, "run_times": {"this_property": ["Our DFT code, r²SCAN+rVV10 single point with Bader charges (4 atoms, 2,048 k-points): 27 s on 4 vCPUs (Intel Xeon)."]}}